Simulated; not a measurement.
{"formula": "Mg4CoIn", "space_group": "Immm", "property": "Bader charges", "method": {"name": "r²SCAN, with Bader's analysis of the density", "program": "our DFT code", "known_error": "In our tests on over 100 crystals, our DFT code's and VASP's mean charges of an element differed by 0.01 e in the median, and by about 0.3 e at most, in perchlorates, where our DFT code's match a calculation with all the electrons."}, "notes": ["A Bader charge is not an oxidation state: in a salt it's usually smaller, and in an alloy it also counts how the atoms share the space.", "Our own script averages the atoms' charges, and gives any maximum of the density on a bond between two like atoms of a non-metal or metalloid to those atoms.", "Electrons between the atoms, as in an electride, count as an atom's unless the density has a maximum there.", "The remaining notes are on the crystal's structure and ground state.", "r²SCAN puts the magnetic metals Cr, Fe and Co too low in energy beside many of their compounds, so one that has been made can seem unstable, most of all where that element is among its competing phases.", "r²SCAN can give a metal moments that are too large, or that the real one lacks, and can choose the wrong order."], "caution": "The crystal's structure or ground state is in some doubt; see the notes after the results.", "structure": {"cell": {"a": 4.957, "b": 7.201, "c": 13.648}, "sites": [["Mg", "4g", 0, 0.3014, 0], ["Mg", "4i", 0, 0, 0.1735], ["Mg", "8l", 0, 0.2576, 0.3732], ["Co", "4e", 0.2605, 0, 0], ["In", "4j", 0.5, 0, 0.3115]], "relaxed_in": "r²SCAN", "starting_structure": "a calculated one from the Alexandria database"}, "values": {"mean_charges_e": {"Mg": 1.41, "Co": -2.88, "In": -2.77}, "mean_basin_volumes_Å3": {"Mg": 8.3, "Co": 35.6, "In": 53.1}}, "ground_state": {"method": "r²SCAN", "program": "our DFT code", "energy_above_hull_meV_per_atom": 58, "magnetic_order": "antiferromagnetic"}, "notes_on_the_results": {"notes": ["The remaining notes are on the crystal's structure and ground state.", "In its magnetic order, a distortion shifts atoms by up to 0.02 Å, which is averaged out in the structure that is given."]}, "run_times": {"this_property": ["Our DFT code, r²SCAN single point with Bader charges (24 atoms, 240 k-points, spin-polarised): 86 s on 16 vCPUs (AMD EPYC)."]}}